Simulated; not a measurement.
{"formula": "Ag2BeGeSe4", "space_group": "I-4", "property": "self-trapping of a carrier as a small polaron", "of": {"carrier": "hole"}, "method": {"name": "r²SCAN supercell at one k-point, searched from several distortions in PBEsol, with the carrier's self-interaction avoided by taking its energy from an orbital of the distorted, neutral cell and its forces from a run with a twentieth of it", "program": "VASP 6.6.1, with our DFT code for the permittivities", "known_error": "In 34 cases in oxides and halides, of which only three were free holes, it agreed with measurement on whether a carrier traps itself."}, "notes": ["A starting distortion around a single atom was calculated for Se and Ag, and for no other element.", "Only a few of the crystal's bonds and sites were distorted, so a trap elsewhere isn't ruled out.", "The remaining notes are on the crystal's structure and ground state.", "r²SCAN puts Cu's and Ag's filled d levels too high, so such a compound's gap is typically 0.6 to 1.1 eV too narrow, and can close."], "values": {"trapping_energy_eV": 0.0}, "structure": {"cell": {"a": 5.937, "c": 10.444}, "sites": [["Ag", "2a", 0, 0, 0], ["Ag", "2c", 0, 0.5, 0.25], ["Be", "2b", 0, 0, 0.5], ["Ge", "2d", 0, 0.5, 0.75], ["Se", "8g", 0.2022, 0.2414, 0.6183]], "relaxed_in": "r²SCAN", "starting_structure": "a calculated one from the Alexandria database"}, "ground_state": {"method": "r²SCAN", "program": "our DFT code", "energy_above_hull_meV_per_atom": 8, "magnetic_order": "none"}, "notes_on_the_results": {"notes": ["The supercell has 48 atoms, and its images lie 10.7 Å apart. In that cell, at one mean-value k-point, away from Γ, VASP relaxed five starting distortions with PBEsol, in which none bound the hole, and then the likeliest of them with r²SCAN. In r²SCAN, at that k-point, the undistorted cell's highest filled orbital is 57% on Se and 42% on Ag, counting only what lies within spheres about the atoms.", "No self-trapped hole was found. From the likeliest starting structure it spread too far to count as localised in both functionals, even when the forces that it exerts on the atoms were artificially increased. So the trapping energy is given as 0. A large polaron, wider than the cell, isn't ruled out."]}, "run_times": {"this_property": ["Our DFT code, r²SCAN single point (8 atoms, 4×4×4 k-mesh): 5 s on 4 vCPUs (AMD EPYC 9R45).", "Our DFT code, r²SCAN DFPT Γ-point phonons, permittivity and Born charges with their ground state (8 atoms, 128 k-points, 432-point k-mesh for the density and further k-points of its own for the field's response): 1.7 min on 16 vCPUs (Intel Xeon).", "pydefect, finite-size charge corrections: 2 s on 4 vCPUs (AMD EPYC)."]}}